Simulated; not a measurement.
{"formula": "Ti(SO4)2", "space_group": "R3", "property": "orbital make-up of the electronic states", "method": {"name": "r²SCAN, with Löwdin's projections of the states", "program": "our DFT code", "known_error": "In our tests on 61 crystals, our DFT code and VASP agreed within 0.05 eV on a centre and 1 point on a share nine times in ten, but another choice of orbitals often changes a share by 10 to 60% of itself, and typically moves a centre by 0.1 eV, or by 0.3 for an early metal's d and 0.7 for a metal's p."}, "notes": ["Our DFT code projects the states on free atoms' orbitals, made orthogonal by Löwdin's method, and our own script averages over energy, so counts and shares are approximate.", "A shell's centre is the mean energy of the middle 80% of its filled states, over all its element's atoms, and its marks are the means around their 10% and 90% points. Its count includes its share of the bonds, so a formally empty shell has one too.", "What a shell has below the lowest energy that is counted, as in the 2s bands of N, O and F, is left out, so its count can be short.", "Energies are from the valence-band top, and states are counted down to −12 eV. A shell may have gaps between its marks, so its centre is a mean and needn't be a level. Weight in a distant band can pull a mark far out, and the centre too.", "The shares of the highest filled and the lowest empty state are means over any states that are degenerate with them. Those within 0.3 eV can differ, since a flatter band nearby can outweigh that state.", "The rest of the states lies in shells that aren't named, such as most elements' outer s, or in no orbital, as between the atoms. Most metals' empty p shells aren't projected on, so their neighbours' counts and shares take in part of that weight.", "The remaining notes are on the crystal's structure and ground state.", "The gap in r²SCAN is typically 20 to 30% too narrow, by our tests."], "caution": "The crystal's structure or ground state is in some doubt; see the notes after the results.", "values": {"filled_shells": {"Ti 3d": {"electrons_per_atom": 2.0, "centre_eV": -4.2, "lower_mark_eV": -8.7, "upper_mark_eV": -0.9}, "S 3p": {"electrons_per_atom": 1.2, "centre_eV": -6.15, "lower_mark_eV": -7.7, "upper_mark_eV": -2.5}, "O 2p": {"electrons_per_atom": 4.8, "centre_eV": -2.98, "lower_mark_eV": -7.4, "upper_mark_eV": -0.3}}, "shares_within_0.3_eV_of_the_valence_band_top_percent": {"O 2p": 97, "Ti 3d": 1, "S 3p": 1, "the rest": 1}, "shares_within_0.3_eV_of_the_conduction_band_bottom_percent": {"Ti 3d": 80, "O 2p": 15, "S 3p": 2, "the rest": 3}, "shares_of_the_highest_filled_state_percent": {"O 2p": 98, "S 3p": 1, "the rest": 1}, "shares_of_the_lowest_empty_state_percent": {"Ti 3d": 82, "O 2p": 12, "S 3p": 2, "the rest": 4}}, "structure": {"cell": {"a": 8.34, "c": 22.113}, "sites": [["Ti", "3a", 0, 0, 0], ["Ti", "3a", 0, 0, 0.2105], ["Ti", "3a", 0, 0, 0.4967], ["S", "9b", 0.0109, 0.2835, 0.1045], ["S", "9b", 0.0491, 0.6706, 0.272], ["O", "9b", 0.0066, 0.1866, 0.4425], ["O", "9b", 0.0214, 0.8193, 0.5482], ["O", "9b", 0.052, 0.2055, 0.1595], ["O", "9b", 0.0753, 0.2178, 0.0513], ["O", "9b", 0.082, 0.5091, 0.4341], ["O", "9b", 0.1571, 0.7031, 0.9234], ["O", "9b", 0.1773, 0.7477, 0.3201], ["O", "9b", 0.1847, 0.7375, 0.6179]], "relaxed_in": "r²SCAN", "starting_structure": "a calculated one from the Materials Project"}, "ground_state": {"method": "r²SCAN", "program": "our DFT code", "energy_above_hull_meV_per_atom": 13, "magnetic_order": "none"}, "notes_on_the_results": {"notes": ["The remaining notes are on the crystal's structure and ground state.", "The crystal lies 13 meV per atom above another structure of this formula, one from our own calculations in space group P-3."]}, "run_times": {"this_property": ["Our DFT code, r²SCAN single point with density of states (33 atoms, 4×4×4 k-mesh, 8×8×8 k-mesh for the density of states): 85 s on 16 vCPUs (AMD EPYC)."]}}